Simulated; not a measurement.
{"formula": "CsF", "space_group": "Fm-3m", "property": "the electronic and static permittivities, Born charges and optical vibrations at Γ", "method": {"name": "the dielectric response, starting from the crystal as relaxed in BLYP", "program": "our DFT code", "run_in": "BLYP", "as_run": ["Our DFT code calculated the response to a field and the vibrations at Γ by perturbation theory in BLYP, for the relaxed crystal."], "by_quantity": ["birefringence: BLYP, of the electrons alone, at long wavelengths; in size", "refractive index: BLYP, of the electrons alone, at long wavelengths"], "in_general": "Perturbation theory gives the electronic permittivity and, except in most magnets, the Born charges. Where it can't take the ground state's functional, another stands in. Harmonic vibrations give the ions' part. Against measurements, r²SCAN's electronic permittivity was typically 5% off (HSE06's 2%), at worst 31% high or 66% low, and the top frequency 3%. Across 120 crystals, r²SCAN's static permittivity was typically 4% off below 20, and 21% above. Our DFT code gives the electrons' response and force constants. A repeat uses VASP. Our own scripts take slopes where runs give only forces or Berry phases, impose symmetry and sum rules, find the modes, and apply Gonze and Lee's formulas."}, "notes": ["Our DFT code calculated the response to a field and the vibrations at Γ by perturbation theory in BLYP, for the relaxed crystal."], "structure": {"cell": {"a": 6.216}, "sites": [["Cs", "4a", 0, 0, 0], ["F", "4b", 0.5, 0.5, 0.5]], "relaxed_in": "BLYP", "starting_structure": "a measured one from the Crystallography Open Database"}, "values": {"electronic_permittivity": 2.22, "static_permittivity": 11.3, "refractive_index": 1.488, "birefringence": 0, "lowest_optical_vibration_at_Γ_in_cm⁻¹": 94, "highest_vibration_at_Γ_without_the_longitudinal_shift_in_cm⁻¹": 94, "highest_vibration_at_Γ_with_the_longitudinal_shift_in_cm⁻¹": 213}, "notes_on_the_results": {"notes": ["Electronic permittivity ε∞, with the ions held: 2.22. Well below the gap and above the vibrations, the mean gives a refractive index of 1.488.", "Born charges in e, as means over directions: Cs +1.28, F −1.28.", "Static permittivity, with the ions free and the cell held: 11.3. The ions' part comes from the vibration at 94 cm⁻¹, whose kinetic energy is 87% F and 13% Cs.", "Optical vibrations at Γ, without the longitudinal shift, in cm⁻¹: 94* (×3). Those marked * are infrared-active. With the field that a long polar wave brings, the highest frequency in any direction is 213 cm⁻¹."]}, "run_times": {"this_calculation": ["Our DFT code, BLYP DFPT Γ-point phonons, permittivity and Born charges with their ground state (2 atoms, 6×6×6 k-mesh): 4 s on 4 vCPUs (Intel Xeon)."]}}